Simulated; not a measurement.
{"step": "CH2CH* → C2H2* + H*", "face": "Ru(10-15)", "about": "Part of a network of reactions for the thermal atomic layer deposition of Ru on itself. The slab was cut from the crystal at rev-vdW-DF2's lattice (a = 2.711, c = 4.276 Å), and is 7.2 Å thick, with its lowest 50% of atoms held. It has narrow (0001) terraces, between steps of both close-packed sorts. In rev-vdW-DF2's tests of this slab with Cl, CO and an adatom, a finer k-mesh than the energies' moved an energy of adsorption by up to 0.01 eV (0.6%), a wider cell (where the site was the same) by 0.01 eV (0.6%), and more held layers by 0.13 eV (7.0%), where the percentages are of those energies' mean size.", "method": "Plane-wave PAW DFT in our DFT code. rev-vdW-DF2 made the structures and vibrations, from starts that learned potentials proposed, and r²SCAN+rVV10, optB88-vdW and RPBE are single points on those structures. optB88-vdW is close kin to rev-vdW-DF2, so their agreement shows little, and RPBE has no dispersion, so it binds large fragments too weakly. A star marks what is adsorbed. Each fragment is alone in its cell on a clean face, where a film that grows is crowded and rough. Energies are electronic, with no zero-point energy unless they say so. The slab is Ru80, with its lowest 40 atoms held, in a cell of 1.35 nm² by 22.5 Å, with a dipole correction. Its k-mesh is 2×2 shifted for structures and 3×3 for energies, which are extrapolated from a Gaussian smearing of 0.2 eV. Each energy had a search for lower electronic states. rev-vdW-DF2's also tested for a magnet, and the other methods have spin only where it found one. Wavenumbers are with the slab held still, so by the reduced mass the stretch of a bond to one of its atoms is too low, by up to about half where that atom is much the lighter. Reactants and products are each at their lowest found, and apart, from runs that aren't among those timed here. Atoms count as bonded within 1.22 times the sum of their covalent radii plus 0.1 Å, and hollows of different stacking aren't told apart.", "search": "The learned potential PET-MAD began 18 scans and 40 guesses with the bonds half made, and refined the lowest, which it also tried at 24 other places. Another learned potential climbed from 32 copies of the lowest tops. DFT tried 3 of the lowest paths, and a lower one may exist. Moves between sites and conformers are taken to be faster than the step. One calculator jumped between all these structures, which is the likely cause of any warning on its trajectory's energy.", "known_errors": ["Against 15 barriers of small molecules on Ru, Rh, Ir and NiAl, derived from measurements (three are those of functionals that match molecular beams, one of them RPBE), the mean absolute error was 0.41 eV (46% of the mean size) in rev-vdW-DF2, 0.50 (55%) in r²SCAN+rVV10, 0.35 (39%) in optB88-vdW and 0.16 (18%) in RPBE. On average rev-vdW-DF2 put the 7 from the gas 0.56 eV (77%) too low, the 5 splittings on the surface 0.29 eV (31%) too low and the 3 recombinations 0.28 eV (22%) too high. In rev-vdW-DF2, 29 differences between them of over 0.2 eV (0.87 on average) were 58% off, and 86% had the right sign. So rev-vdW-DF2 missed our pass mark (0.2 eV and 25%, with differences under 50% off and 85% right in sign). RPBE met it. Trends between faces are barely tested. No measured case had a halogen, a precursor or a large ligand, or was on Mo or a silicide.", "A random 162 steps were searched again on PET-MAD alone, about three times as hard and from another seed. In rev-vdW-DF2 its top was over 0.1 eV lower (about 14% of a typical barrier) in 24, and that much higher in 11. Only 10 of the lower ones were converged saddles that lead to the products, and those were at most 0.5 eV lower.", "As a test of the program alone, VASP made r²SCAN+rVV10 single points on the same structures for 1099 steps of smaller fragments without spin. Its barriers differed from our DFT code's by a mean 0.004 eV (0.6% of their mean size), and by at most 0.03."], "outcome": "The top is a saddle that was converged on DFT's forces, with a negative curvature along its mode. DFT relaxations from its two sides gave the structures before and after it. Those could stop at 0.05 eV/Å, so either may be a shelf and no true minimum.", "top_above_the_reactants_eV": {"rev-vdW-DF2": 0.32, "r²SCAN+rVV10": 0.36, "optB88-vdW": 0.3, "RPBE": 0.32, "range": "0.06 eV, 18% of their mean size (0.06 eV without RPBE)"}, "reaction_energy_eV": {"rev-vdW-DF2": -0.61, "r²SCAN+rVV10": -0.67, "optB88-vdW": -0.6, "RPBE": -0.6, "range": "0.07 eV, 11% of their mean size (0.07 eV without RPBE)", "signs": "agree"}, "rates": {"about": "By transition-state theory, at kT/h over the highest in free energy of the top and the two sides, with no tunnelling, diffusion or count of equivalent paths. Where two fragments meet, a constant is per site, and is to be multiplied by both coverages. The adsorbate's atoms vibrate harmonically on a rigid slab, with imaginary modes and those under 50 cm⁻¹ raised to that, which understates the entropy of what is loosely bound.", "°C": [200, 300, 400], "forward": {"rev-vdW-DF2_zero_point_change_to_the_top_eV": -0.05, "rev-vdW-DF2_prefactor_over_the_top_at_300_°C_per_s": "8.5e+12", "log10_rate_constant_per_s": {"rev-vdW-DF2": [10.0, 10.5, 10.9], "r²SCAN+rVV10": [9.5, 10.2, 10.6], "optB88-vdW": [10.3, 10.8, 11.1], "RPBE": [10.0, 10.5, 10.9], "range": [0.8, 0.6, 0.5], "range_without_RPBE": [0.8, 0.6, 0.5]}}, "backward": {"rev-vdW-DF2_zero_point_change_to_the_top_eV": 0.03, "rev-vdW-DF2_prefactor_over_the_top_at_300_°C_per_s": "6.1e+12", "log10_rate_constant_per_s": {"rev-vdW-DF2": [2.5, 4.3, 5.6], "r²SCAN+rVV10": [1.4, 3.4, 4.8], "optB88-vdW": [2.8, 4.6, 5.8], "RPBE": [2.5, 4.3, 5.6], "range": [1.4, 1.2, 1.0], "range_without_RPBE": [1.4, 1.2, 1.0]}}}, "in_rev-vdW-DF2": {"apart": {"CH2CH*": "C to 3 Ru; H to 1 Ru (×2); C to 2 Ru", "C2H2*": "C to 2 Ru; C to 3 Ru; H to 1 Ru", "H*": "H to 2 Ru"}, "along_the_path": {"before": {"eV_against_the_top_on_the_structures_mesh": -0.02, "parting_C3–H5_Å": 1.23, "bonded": "C to 2 Ru (×2); H to 1 Ru"}, "top": {"eV_against_the_top_on_the_structures_mesh": 0.0, "parting_C3–H5_Å": 1.41, "bonded": "C to 2 Ru (×2); H to 1 Ru"}, "after": {"eV_against_the_top_on_the_structures_mesh": -0.31, "parting_C3–H5_Å": 2.19, "bonded": "C to 2 Ru (×2); H to 3 Ru"}}, "at_the_top": {"bonds_to_the_slab_Å": {"C1–Ru(s)": [2.08, 2.13], "C3–Ru(s)": [2.1, 2.28], "H5–Ru(s)": [1.76]}, "own_bonds_Å": {"C1–H2": 1.1, "C1–C3": 1.46, "C3–H4": 1.11}, "bader_charge_e": -0.59, "bader_charges_e": {"C1": -0.33, "H2": 0.04, "C3": -0.31, "H4": 0.06, "H5": -0.05}, "work_function_eV": {"clean": 4.87, "with_it": 4.71}, "d_band_centre_of_the_bonded_atoms_when_clean_eV": -1.42, "largest_move_of_a_slab_atom_Å": 0.1, "wavenumbers_cm-1": "627i 209 313 346 464 533 643 722 855 983 1075 1130 1516 2916 2952", "structure_Å": "C1 0.00 0.00 0.60; H2 -0.31 -0.61 1.46; C3 -0.08 1.45 0.70; H4 -0.30 1.90 1.69; H5 -1.31 1.96 0.22; Ru(s) -0.38 -0.65 -1.39; Ru(s) 1.91 -0.38 -0.16; Ru(s) -0.66 2.06 -1.41; Ru(s) 1.64 2.28 -0.16"}}, "run_times": ["a search for a fragment's poses with the learned potential PET-MAD (85 atoms): 174 s on 16 vCPUs (Intel Xeon).", "a search for a step's saddles with the learned potential PET-MAD (85 atoms): 609 s on 16 vCPUs (AMD EPYC).", "rev-vdW-DF2 search for a saddle and its ends in our DFT code, with the learned potential PET-MAD choosing the steps (85 atoms): 1,101 s on 16 vCPUs (Intel Xeon).", "rev-vdW-DF2 relaxation of a slab in our DFT code (80 atoms): 45 s on 16 vCPUs (AMD EPYC).", "rev-vdW-DF2 single point on a slab in our DFT code, with a search for lower electronic states, 3 runs (80 to 85 atoms): 29 to 411 s each on 16 vCPUs (AMD EPYC).", "r²SCAN+rVV10 single point on a slab in our DFT code, with a search for lower electronic states, 2 runs (80 to 85 atoms): 156 to 520 s each on 16 vCPUs (AMD EPYC, Intel Xeon).", "optB88-vdW single point on a slab in our DFT code, with a search for lower electronic states, 2 runs (80 to 85 atoms): 54 to 89 s each on 16 vCPUs (AMD EPYC).", "RPBE single point on a slab in our DFT code, with a search for lower electronic states, 2 runs (80 to 85 atoms): 37 to 40 s each on 16 vCPUs (AMD EPYC).", "searches for saddles and their ends with a learned potential, and not DFT (85 atoms): 23 s on one shared H100.", "rev-vdW-DF2 force constants of an adsorbate by finite differences in our DFT code (85 atoms): 739 s on 16 vCPUs (AMD EPYC)."]}